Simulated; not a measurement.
{"formula": "Ti5VGa3", "space_group": "P6_3/mcm", "property": "Bader charges", "method": {"name": "r²SCAN, with Bader's analysis of the density", "program": "our DFT code", "known_error": "In our tests on over 100 crystals, our DFT code's and VASP's mean charges of an element differed by 0.01 e in the median, and by about 0.3 e at most, in perchlorates, where our DFT code's match a calculation with all the electrons."}, "notes": ["Sites are numbered by element in the order of the structure's list, and are given only where an element's atoms differ by 0.05 e or more.", "A range is over the atoms of one site, which the magnetic order or its distortion makes unlike.", "A Bader charge is not an oxidation state: in a salt it's usually smaller, and in an alloy it also counts how the atoms share the space.", "Our own script averages the atoms' charges, and gives any maximum of the density on a bond between two like atoms of a non-metal or metalloid to those atoms.", "Electrons between the atoms, as in an electride, count as an atom's unless the density has a maximum there.", "The remaining notes are on the crystal's structure and ground state.", "r²SCAN can give a metal moments that are too large, or that the real one lacks, and can choose the wrong order."], "caution": "The crystal's structure or ground state is in some doubt; see the notes after the results.", "structure": {"cell": {"a": 7.797, "c": 5.404}, "sites": [["Ti", "4d", "1/3", "2/3", 0], ["Ti", "6g", 0.3296, 0, 0.25], ["V", "2b", 0, 0, 0], ["Ga", "6g", 0.6647, 0, 0.25]], "relaxed_in": "r²SCAN", "starting_structure": "a calculated one from the Alexandria database"}, "values": {"mean_charges_e": {"Ti": 0.9, "V": 0.35, "Ga": -1.61}, "charges_of_unlike_sites_e": {"Ti1": {"from": 0.74, "to": 0.81}, "Ti2": 0.98}, "mean_basin_volumes_Å3": {"Ti": 12.5, "V": 14.4, "Ga": 21.8}}, "ground_state": {"method": "r²SCAN", "program": "our DFT code", "energy_above_hull_meV_per_atom": 20, "magnetic_order": "ferrimagnetic"}, "notes_on_the_results": {"notes": ["The remaining notes are on the crystal's structure and ground state.", "In its magnetic order, a distortion shifts atoms by up to 0.03 Å, which is averaged out in the structure that is given."]}, "run_times": {"this_property": ["Our DFT code, r²SCAN single point with Bader charges (18 atoms, 324 k-points, spin-polarised): 65 s on 16 vCPUs (AMD EPYC)."]}}